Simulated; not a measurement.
{"formula": "Mo2N", "space_group": "I4_1/amd", "property": "dilute substitutional solute", "of": {"solute": "Al"}, "method": {"name": "r²SCAN supercell, relaxed in a fixed cell and corrected for its strain", "program": "dft", "known_error": "In pure non-magnetic metals, plain r²SCAN missed 22 measured heats of solution by 0.13 eV on average and up to 0.5, 32 changes of volume by 0.6 Å³ and up to 3.8, with transition metals' the worst, and 18 bindings with a vacancy by 0.07 eV and up to 0.2, and all three heats at saturation were 0.3 to 0.7 eV too high; no compound was checked."}, "notes": ["One atom of Al took the place of one of Mo or N in a supercell of 72 atoms that repeats every 9.9 Å, and the atoms were relaxed in the fixed cell. Each of two unlike sites was calculated.", "No site between the atoms was calculated. Each relaxation kept its starting symmetry, so a lower form with less would have been missed. Zero-point motion and the entropy of vibrations are left out.", "The remaining notes are on the crystal's structure and ground state.", "A real form can lie above another if it is made at high pressure or temperature. DFT can also misrank two forms, as r²SCAN puts rutile above anatase, and hcp Co above bcc."], "caution": "The crystal's structure or ground state is in some doubt; see the notes after the results.", "structure": {"origin_choice": 2, "cell": {"a": 4.256, "c": 7.922}, "sites": [["Mo", "8e", 0, 0.25, 0.1386], ["N", "4a", 0, 0.75, 0.125]], "relaxed_in": "r²SCAN", "starting_structure": "a measured one from the Crystallography Open Database"}, "values": {"replaces": "Mo", "heat_of_solution_from_its_element_eV": -0.43, "chemical_potential_of_the_replaced_atom_for_that_heat_from_its_element_eV": 0.0, "heat_of_solution_at_saturation_eV": 1.74, "change_of_volume_Å3_per_solute_atom": -1.7}, "ground_state": {"method": "r²SCAN", "program": "dft", "energy_above_hull_meV_per_atom": 44, "magnetic_order": "none"}, "notes_on_the_results": {"notes": ["Its heat of solution on Mo is −0.43 eV, counted from fcc Al (space group Fm-3m), so dissolving it gives off heat. That is for the growth of the host that favours the solute most, with a chemical potential, counted from the element at 0 K, of 0.00 eV for Mo, in equilibrium with solid Mo₅N₆ (structure by analogy). It would be 4.71 eV on N, in the growth that favours each. At saturation the heat on Mo is 1.74 eV, with chemical potentials, counted from the elements at 0 K, of −2.17 eV for Al and 0.00 eV for Mo, in equilibrium with elemental Mo and solid AlN from the Materials Project. The higher that is, the less dissolves. The host lies 44 meV per atom above its competing phases, which set the chemical potentials. Its own atoms' are on average that much higher, and one element's may be several times that, which would shift the heats.", "Relaxing moves the nearest atoms: 3 N by between 0.17 Å inwards and 0.05 Å outwards. By the cell's stress and the host's bulk modulus, each atom of Al would shrink the crystal by 1.7 Å³, or 14% of a mean atom's volume. No moment was put on the solute.", "The remaining notes are on the crystal's structure and ground state.", "Another structure of this formula, one built by analogy with a form of Tc₂N, in space group P6_3/mmc, lies 25 meV per atom below the crystal."]}, "run_times": {"this_property": ["Choice of a supercell: 2 s on 16 vCPUs (Intel Xeon).", "r²SCAN single point, 9 runs: from 18 s (6 atoms, 2,160 k-points) to 6.0 min (72 atoms, 180 k-points) on 16 vCPUs (AMD EPYC), summing to 28 min.", "r²SCAN relaxation in a fixed cell, 4 runs (72 atoms, 3×3×3 k-mesh): from 2.6 min (8 steps) to 4.0 min (12 steps) on 16 vCPUs (AMD EPYC), summing to 13 min.", "Together these used 11 vCPU-hours.", "Its runs, timed or not, include those on the perfect crystal, but not any shared ones behind its elements' energies and its competing phases."]}}